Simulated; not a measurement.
{"formula": "MgCrB14", "space_group": "Imma", "property": "relaxed structure and formation energy", "method": {"name": "r²SCAN", "program": "dft", "known_error": "On magnetic metals in our tests, it missed measured formation enthalpies by 0.08 eV per atom and volumes by 2% on average. Its competing phases and elements may have used any of our builds. Put on one zero, their energies agreed within 0.13 meV per atom in nine of ten, but about one magnetic run in fifty ended in another state."}, "notes": ["A learned potential took the relaxation's first steps, and DFT finished it. No distortion of lower symmetry was looked for, except any that an order of spins or orbitals brings, so the crystal may be unstable against one.", "The hull is built from a list of measured and predicted phases of these elements, in the same method. Most of those were relaxed by a learned potential and then loosely by DFT, which in a few left the potential's cell as it was.", "In our tests the cohesive energies of 22 transition metals missed by 0.4 eV per atom on average, and a compound carries its elements' errors in proportion.", "The states at the Fermi level are averaged over about 0.1 eV.", "A label such as B1 counts that element's sites, in the structure's order.", "Our list of phases has no other structure of this formula, so none was compared.", "r²SCAN puts the magnetic metals Cr, Fe and Co too low in energy beside many of their compounds, so one that has been made can seem unstable, most of all where that element is among its competing phases. In our tests, the formation energies of CoSb, Co₂P, Zr₂Co, HfCo₂, FeGe, FeSi and Cr₃Si lay about 0.1 to 0.2 eV per atom above measured ones, but those of Pt's alloys with Cr or Fe (CrPt₃, FePt, FePt₃ and Fe₃Pt) lay about as far below.", "r²SCAN can give a metal moments that are too large, or that the real one lacks, and can choose the wrong order."], "structure": {"cell": {"a": 5.898, "b": 10.325, "c": 8.129}, "sites": [["Mg", "4e", 0, 0.25, 0.6504], ["Cr", "4c", 0.25, 0.25, 0.25], ["B", "8h", 0, 0.0883, 0.1722], ["B", "8h", 0, 0.1476, 0.3887], ["B", "8h", 0, 0.1668, 0.9681], ["B", "16j", 0.1578, 0.0619, 0.8359], ["B", "16j", 0.247, 0.0809, 0.0448]], "relaxed_in": "r²SCAN", "before_relaxation": {"source": "a calculated one from the Alexandria database", "space_group": "Imma", "cell": {"a": 5.893, "b": 10.268, "c": 8.116}, "sites": [["Mg", "4e", 0, 0.25, 0.6584], ["Cr", "4c", 0.25, 0.25, 0.25], ["B", "8h", 0, 0.0895, 0.1743], ["B", "8h", 0, 0.1513, 0.3915], ["B", "8h", 0, 0.1671, 0.967], ["B", "16j", 0.1578, 0.062, 0.8353], ["B", "16j", 0.2463, 0.082, 0.0459]]}}, "values": {"formation_energy_eV_per_atom": -0.099, "energy_above_hull_meV_per_atom": 68, "cohesive_energy_eV_per_atom": 5.84, "band_gap_eV": 0.0, "states_at_fermi_level_per_eV_per_atom": 0.11, "unenhanced_sommerfeld_coefficient_mJ_per_K2_per_mol_of_atoms": 0.25, "density_g_per_cm3": 3.05, "volume_Å3_per_atom": 7.73, "magnetic_order": "antiferromagnetic", "kind_of_order_is_decided_in_this_method": true, "net_moment_μB_per_formula_unit": 0.0, "dimensions_of_bonding": 3, "is_polar": false, "nearest_neighbours_Å": {"B–B": 1.72, "Cr–B": 2.14, "Mg–B": 2.38}, "neighbours": {"Mg": "16 B at 2.38 to 2.80 Å [4 more B at 3.22 Å]", "Cr": "12 B (4 at 2.14, 4 at 2.32 and 4 at 2.42 Å) [4 more B at 2.86 Å]", "B1": "6 B at 1.79 to 1.86 Å and 2 Cr at 2.32 Å", "B2": "4 B (2 at 1.73, 1 at 1.86 and 1 at 2.11 Å), 2 Cr at 2.14 Å and 1 Mg at 2.38 Å", "B3": "6 B at 1.72 to 1.85 Å and 1 Mg at 2.72 Å", "B4": "6 B at 1.77 to 1.86 Å and 2 Mg at 2.63 and 2.80 Å", "B5": "6 B at 1.73 to 1.84 Å, 1 Cr at 2.42 Å and 1 Mg at 2.79 Å"}, "shortest_distances_of_other_pairs_Å": {"Cr–Cr": 2.95, "Mg–Mg": 3.36, "Mg–Cr": 3.57}, "lowest_mixture_of_other_formulas": [{"formula": "Mg2B25", "space_group": "P-4n2", "share_of_atoms": 0.46, "formation_energy_eV_per_atom": -0.1, "structure_is_by_analogy": true}, {"formula": "CrB4", "space_group": "Pnnm", "share_of_atoms": 0.312, "formation_energy_eV_per_atom": -0.271, "structure_is_from": "the Materials Project"}, {"formula": "MgB7", "space_group": "Imma", "share_of_atoms": 0.227, "formation_energy_eV_per_atom": -0.16, "structure_is_from": "the Materials Project"}], "energy_above_that_mixture_meV_per_atom": 68}, "notes_on_the_results": {"notes": ["The formation energy is relative to hcp Mg, antiferromagnetic bcc Cr and α-rhombohedral B."]}, "run_times": {"relaxation_and_ground_state": ["The learned potential PET-OMat, first guess at the structure, which DFT may not use (32 atoms): 13 s on 4 vCPUs (AMD EPYC).", "r²SCAN single point (32 atoms, 45 k-points, spin-polarised): 18 s on 4 vCPUs (AMD EPYC).", "r²SCAN single point, 12 runs: from 6 s (32 atoms, 144 k-points, light settings) to 28 s (32 atoms, 360 k-points, spin-polarised) on 16 vCPUs (AMD EPYC), summing to 3.2 min.", "r²SCAN relaxation, 2 runs (32 atoms, spin-polarised): 35 s (160 k-points, 7 steps) and 36 s (192 k-points, 10 steps) on 16 vCPUs (AMD EPYC).", "r²SCAN single point with band energies (32 atoms, 360 k-points, bands at 298 k-points, spin-polarised): 54 s on 16 vCPUs (AMD EPYC).", "Together these used 86 vCPU-minutes."]}}